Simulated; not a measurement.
{"formula": "VS2Br2", "space_group": "C2/m", "property": "refractive index and optical absorption", "method": {"name": "r²SCAN+rVV10 by independent particles, moved to HSE06's gap, without excitons, local fields, phonons or spin–orbit coupling", "program": "dft", "known_error": "We have no test on magnets, and in our tests on 54 other crystals with direct gaps over 1.2 eV, it missed the refractive index measured below the gap by 3% on average."}, "notes": ["In a magnet one shift for all transitions is crude, and those within an ion's own shell, which colour many such crystals, are missing. Local fields would lower the index and the absorption most for light polarised perpendicular to its layers. In our tests on four layered semiconductors, that index less the one within the layers was 0.2 to 0.6 too high, so a large birefringence may be half the real one, and a small one many times too small or of the wrong sign.", "The onsets share the error of HSE06's gap. In our tests on 44 magnetic insulators of 3d metals, HSE06 missed the measured gap, mostly an edge of absorption, by 0.7 eV on average, and was usually too wide.", "The remaining notes are on the crystal's structure and ground state.", "Without a U, the gap in r²SCAN+rVV10 of a compound with moments on an open d shell can be several times too narrow.", "r²SCAN+rVV10 can choose the wrong magnetic order, or give one to a crystal that really has none."], "structure": {"cell": {"a": 6.467, "b": 11.275, "c": 6.796, "beta": 110.41}, "sites": [["V", "4g", 0, 0.1334, 0], ["S", "4i", 0.1255, 0, 0.2979], ["S", "4i", 0.3084, 0, 0.1161], ["Br", "8j", 0.2328, 0.2072, 0.7654]], "relaxed_in": "r²SCAN+rVV10", "starting_structure": "a calculated one from the Alexandria database"}, "values": {"refractive_index_at_long_wavelengths": 2.45, "electronic_permittivity": 6.02, "refractive_index_at_589_nm": 2.64, "refractive_index_at_589_nm_by_polarisation": {"at 32° from c": 2.47, "along b": 2.67, "at 11° from a": 2.76}, "birefringence_at_long_wavelengths": 0.21, "birefringence_at_589_nm": 0.291, "abbe_number": null, "onset_of_direct_absorption_at_1_per_μm_eV": 2.66, "onset_above_band_gap_eV": 0.1, "onset_of_direct_absorption_at_10_per_μm_eV": 3.2, "direct_absorption_at_589_nm_per_μm": 0, "efficiency_of_an_ideal_solar_cell_0.5_μm_thick_by_direct_absorption_percent": 9.2}, "ground_state": {"method": "r²SCAN+rVV10", "program": "dft", "energy_above_hull_meV_per_atom": 27, "magnetic_order": "antiferromagnetic"}, "notes_on_the_results": {"notes": ["Every transition is moved up by 1.13 eV, which makes the least direct gap 2.59 eV, as in HSE06. The band gap in HSE06 is 2.56 eV, and without phonons nothing is absorbed between the two.", "The transition across r²SCAN+rVV10's least direct gap is forbidden or nearly so: its Kane energy 2|p|²/m is under 0.01 eV. The first transition at that point whose mean Kane energy is 1 eV or more lies 1.86 eV higher.", "Some polarisation reaches 1 per μm at 2.62 eV, and at 3.08 eV all of them do, a spread of 0.46 eV. The first polarisation lies at 11° from a and the last at 31° from c, 90° apart.", "Up to 10 eV, the mean ε₂, smoothed by 0.1 eV, has peaks of 9.9 at 4.7 eV and 4.6 at 9.5 eV.", "The mean index rises by 0.2035 from 656 to 486 nm, for an Abbe number of 8.1, which doesn't count, since the crystal absorbs at or near those wavelengths.", "Sunlight (AM1.5G) offers 5.5 mA/cm² above the band gap of 2.56 eV, of which a film 500 nm thick on a mirror, with no reflection at its front, absorbs 4.4. With only the radiative loss of a perfect absorber with that gap, a film's efficiency would be 9.2%."]}, "run_times": {"this_property": ["HSE06 single point with band energies (20 atoms, 24 k-points, bands at 5 k-points, spin-polarised): 81 s on 16 vCPUs (Intel Xeon).", "r²SCAN+rVV10 single point with independent-particle optics (20 atoms, 105 k-points, 184 bands, k·p interpolation between the k-points, spin-polarised): 2.7 min on 16 vCPUs (Intel Xeon).", "r²SCAN+rVV10 single point with independent-particle optics (20 atoms, 105 k-points, 1 k-point for the optics, 50 empty bands, spin-polarised): 56 s on 16 vCPUs (Intel Xeon).", "Together these used 80 vCPU-minutes."]}}